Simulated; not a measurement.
{"formula": "Sr3CaCl4F4", "space_group": "P4mm", "property": "electric field gradients and quadrupole couplings", "method": {"name": "r²SCAN", "program": "dft", "known_error": "In our tests on 74 crystals, 83 quadrupole couplings of various elements lay typically 10% from the measured ones, and within 25% four times in five, though small ones can be far off."}, "notes": ["The gradients are for atoms at rest. Vzz is the tensor's principal value of largest size. A coupling is the size of eQVzz/h, for the isotope's tabulated quadrupole moment Q (Stone, IAEA, INDC(NDS)-0833, 2021). A site's number counts its element's sites in the structure's order.", "The remaining notes are on the crystal's structure and ground state.", "The gap of a halide in r²SCAN is typically 25 to 35% too narrow, by our tests."], "caution": "Some of these results are doubtful; see the notes after them.", "structure": {"cell": {"a": 4.067, "c": 13.874}, "sites": [["Sr", "1a", 0, 0, 0], ["Sr", "1a", 0, 0, 0.4886], ["Sr", "1b", 0.5, 0.5, 0.6936], ["Ca", "1b", 0.5, 0.5, 0.1924], ["Cl", "1a", 0, 0, 0.2687], ["Cl", "1a", 0, 0, 0.7741], ["Cl", "1b", 0.5, 0.5, 0.4097], ["Cl", "1b", 0.5, 0.5, 0.9222], ["F", "2c", 0.5, 0, 0.1024], ["F", "2c", 0.5, 0, 0.592]], "relaxed_in": "r²SCAN", "starting_structure": "a calculated one from the Materials Project"}, "values": {"sites": {"Sr1": {"Vzz_1e21_V_per_m2": 0.56, "asymmetry": 0.0, "isotope": "87Sr", "quadrupole_coupling_size_MHz": 4.09, "highest_NQR_line_MHz": 0.682}, "Sr2": {"Vzz_1e21_V_per_m2": -0.31, "asymmetry": 0.0, "isotope": "87Sr", "quadrupole_coupling_size_MHz": 2.28, "highest_NQR_line_MHz": 0.38}, "Sr3": {"Vzz_1e21_V_per_m2": 1.07, "asymmetry": 0.0, "isotope": "87Sr", "quadrupole_coupling_size_MHz": 7.92, "highest_NQR_line_MHz": 1.32}, "Ca": {"Vzz_1e21_V_per_m2": 0.94, "asymmetry": 0.0, "isotope": "43Ca", "quadrupole_coupling_size_MHz": 0.929, "highest_NQR_line_MHz": 0.199}, "Cl1": {"Vzz_1e21_V_per_m2": -2.47, "asymmetry": 0.0, "Vzz_axis": "along c (towards a neighbouring Sr)", "isotope": "35Cl", "quadrupole_coupling_size_MHz": 4.87, "highest_NQR_line_MHz": 2.44}, "Cl2": {"Vzz_1e21_V_per_m2": -1.55, "asymmetry": 0.0, "Vzz_axis": "along c (towards a neighbouring Sr)", "isotope": "35Cl", "quadrupole_coupling_size_MHz": 3.06, "highest_NQR_line_MHz": 1.53}, "Cl3": {"Vzz_1e21_V_per_m2": -0.6, "asymmetry": 0.0, "Vzz_axis": "along c (towards a neighbouring Ca)", "isotope": "35Cl", "quadrupole_coupling_size_MHz": 1.19, "highest_NQR_line_MHz": 0.596}, "Cl4": {"Vzz_1e21_V_per_m2": -1.51, "asymmetry": 0.0, "Vzz_axis": "along c (towards a neighbouring Sr)", "isotope": "35Cl", "quadrupole_coupling_size_MHz": 2.99, "highest_NQR_line_MHz": 1.49}, "F1": {"Vzz_1e21_V_per_m2": 1.31, "asymmetry": 0.84}, "F2": {"Vzz_1e21_V_per_m2": 0.66, "asymmetry": 0.16}}}, "ground_state": {"method": "r²SCAN", "program": "dft", "energy_above_hull_meV_per_atom": 8, "magnetic_order": "none"}, "notes_on_the_results": {"notes": ["By Löwdin's projections, Cl1's p orbital along the axis of Vzz holds 1.85 electrons, and the two across it 1.84 each on average; Cl2's p orbital along the axis of Vzz holds 1.84 electrons, and the two across it 1.82 each on average; Cl4's p orbital along the axis of Vzz holds 1.84 electrons, and the two across it 1.82 each on average. These counts move charge from anions to cations, so they compare only between sites with like neighbours, and to about 0.03 electron. In our tests an imbalance of under 0.2 electron followed the gradient poorly.", "Where the asymmetry is near 1, Vzz's sign and axis say little."]}, "run_times": {"this_property": ["r²SCAN single point with electric field gradients (12 atoms, 243 k-points): 12 s on 4 vCPUs (Intel Xeon).", "r²SCAN single point (12 atoms, 243 k-points): 19 s on 4 vCPUs (Intel Xeon).", "Together these used 2.1 vCPU-minutes."]}}